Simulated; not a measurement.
{"formula": "Rb2MgAt4", "space_group": "I4/mmm", "property": "point defect", "of": {"defect": "At vacancy", "site": ["At", "4e", 0, 0, 0.1631]}, "method": {"name": "r²SCAN+rVV10 supercell at one k-point, searched from several starting structures in PBEsol, corrected for its size, and set against HSE06's band edges", "program": "VASP 6.6.1, with our DFT code for the band edges and the permittivity, and pydefect 0.10.1 for the correction", "known_error": "Seven anion vacancies' levels were 0.6 eV from measured ones on average; formation energies were 0.5 eV off for Schottky and Frenkel pairs, nearly all in halides, and a like calculation of neutral oxygen vacancies was 0.8 eV off."}, "notes": ["The band edges are HSE06's, by our DFT code, 2.6 eV apart. Aligned by the mean electrostatic potential, HSE06's valence-band top lies 0.32 eV below r²SCAN+rVV10's, and its conduction-band bottom 0.04 eV below r²SCAN+rVV10's, whose gap is 2.34 eV with the supercell's settings. These values leave out spin–orbit coupling, which narrows the ground state's gap by 0.63 eV. Unless it is said below, a deep level stays put while those edges move, so its depth changes by that edge's shift.", "The remaining notes are on the crystal's structure and ground state.", "Nearly all the compounds of At from which the hull is built are copies of like elements' compounds, so a missing competing phase is likelier than usual.", "Spin–orbit coupling, left out unless a result names it, is strong in At. In our r²SCAN tests it raised four astatides' formation energies by 0.2 eV per At atom, lowered KAtF₄'s by as much, and narrowed the astatides' gaps by up to 0.9 eV.", "The gap in r²SCAN+rVV10 is typically 20 to 30% too narrow, by our tests.", "With spin–orbit coupling a gap in r²SCAN+rVV10 is usually too narrow, so it needn't be nearer the real one than the gap without."], "caution": "Some of these results are doubtful; see the notes after them.", "structure": {"cell": {"a": 5.93, "c": 18.498}, "sites": [["Rb", "4e", 0, 0, 0.362], ["Mg", "2a", 0, 0, 0], ["At", "4c", 0, 0.5, 0], ["At", "4e", 0, 0, 0.1631]], "relaxed_in": "r²SCAN+rVV10", "starting_structure": "a guess, made by putting other elements into another crystal's structure, with its cell estimated from like compounds, by learned potentials and a fit to DFT's volumes"}, "values": {"stable_charges": null, "transition_levels": null, "formation_energy_with_fermi_level_at_valence_band_top_eV": null, "formation_energy_with_fermi_level_in_mid_gap_eV": null}, "ground_state": {"method": "r²SCAN+rVV10", "program": "our DFT code", "energy_above_hull_meV_per_atom": 46, "magnetic_order": "none"}, "notes_on_the_results": {"notes": ["Charges from +1 to −1 were calculated, in a supercell of 56 atoms whose images lie 11.9 Å apart. There, at one k-point, VASP relaxed five defect structures with PBEsol, and then, with r²SCAN+rVV10, the best at each charge that the defect held. A relaxation stops, often at its first step in the second functional, once it is predicted to gain under 4 meV more in the first or 8 meV in the second, and that gain is counted. One that runs out of steps may have up to 50 meV left. The size correction (after Kumagai and Oba) uses a static permittivity of 6.6 to 13.3 by axis. Of two sites it is on the one that is lowest at a charge of +1, by 0.23 eV in PBEsol. Its other charges were started only there, and on another site its levels may differ.", "The defect's levels aren't settled, since at a charge of −1 the whole cell rearranged. Started from the same rearrangement, the perfect supercell falls by 0.27 eV in PBEsol, so the crystal itself isn't stable as it stands.", "The study goes on without counting those runs of the defect, so none of the numbers below is settled. That leaves no calculated state at a charge of −1, though one there may be stable. It may lie far lower, so any formation energy below may be far too high, and any charge beyond those that were calculated is a guess. Started from the distortion around one of the defect's states, the perfect supercell falls by 0.24 eV in PBEsol, and each state's energy may hold a gain of that kind. As the Fermi level rises through the gap, the defect's charge goes from +1 to 0. (+1/0) is shallow: no deeper state of its electron was found, and a hydrogen-like model with a calculated band mass of 0.29 free-electron masses binds it by roughly 0.036 eV.", "At a charge of +1, its nearest Mg (at first 3.02 Å away) moves about 0.55 Å outwards, and its nearest Rb (at first 3.68 Å away) moves about 0.3 Å outwards.", "Formation energy, not settled: −0.49 eV with the Fermi level in mid-gap (−1.80 eV at the valence-band top and 0.79 eV at the conduction-band bottom), under the conditions of growth that favour the defect most, with a chemical potential, counted from the element at 0 K, of −1.44 eV for At, in equilibrium with elemental Mg and solid RbAt (structure by analogy). Under the conditions that favour it least, it costs 1.36 eV more. Where the energy is below zero, the defect would form until it had moved the Fermi level. These energies put the crystal 46 meV per atom above its competing phases, so the chemical potentials are those at which those phases coexist.", "At a charge of 0 and −1 at least one starting structure didn't settle, or rearranged the whole cell, and is left out.", "The remaining notes are on the crystal's structure and ground state.", "Another structure of this formula, one built by analogy with a form of Rb₂ZnI₄, in space group P2_1/m, lies 42 meV per atom below the crystal."]}, "run_times": {"this_property": ["Our DFT code, r²SCAN single point, 2 runs (7 atoms): 4 s (32 k-points) and 9 s (147 k-points) on 4 vCPUs (Intel Xeon).", "Our DFT code, r²SCAN single point with band energies, 3 runs (7 atoms): from 9 s (32 k-points, bands at 14 k-points) to 13 s (75 k-points, bands at 4 k-points) on 4 vCPUs (Intel Xeon), summing to 34 s.", "Our DFT code, HSE06 single point with band energies (7 atoms, 32 k-points, bands at 1 k-point): 47 s on 16 vCPUs (Intel Xeon).", "Our DFT code, r²SCAN DFPT Γ-point phonons, permittivity and Born charges with their ground state (7 atoms, 75 k-points, 144-point k-mesh for the field's response in a reduced basis): 6.3 min on 16 vCPUs (Intel Xeon).", "Our DFT code, r²SCAN DFPT Γ-point phonons with their ground state (7 atoms, 200 k-points): 18 min on 16 vCPUs (Intel Xeon).", "pydefect, finite-size charge corrections, 6 runs: 2 to 4 s each on 4 vCPUs (AMD EPYC), summing to 17 s.", "Its runs, timed or not, include those on the perfect crystal, and any on an element, but not those behind its hull of competing phases."]}}